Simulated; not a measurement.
{"material": "Zn0.67Mg0.33O with Ti on 2.08% of the cation sites and compensating vacancies on 2.08% of the cation sites, stress-free", "series": ["Zn0.67Mg0.33O with 1 X on cation sites and 1 cation vacancy, in a cell of 48 formula units, stress-free: the element X changes", "Zn0.67Mg0.33O with n Ti on cation sites and n cation vacancies, in a cell of 48 formula units, stress-free: the number n changes"], "method": "Plane-wave PAW DFT in our DFT code, with static nuclei, in a neutral periodic cell of 48 formula units, Zn30Mg16TiO48. Structures were searched with the learned potential PET-MAD, which also proposed the steps, and relaxed on r²SCAN+rVV10's forces at the k-point (¼, ¼, ¼). Values in r²SCAN, PBEsol and LDA are each relaxed again in that functional, on its own lattice, and HSE06's are single points on the r²SCAN+rVV10 structures. Energies, gaps and charges are taken on four k-points that include Γ, after a search for lower electronic states, which also tries spin in the main method, and in the others if the gap is narrow. A gap is between the last filled and the first empty level there, a defect's included. The smooth cutoff is centred at 570 eV, or 510 eV in HSE06. The cell's size and c/a are free, and it keeps its hexagonal or cubic shape. The cations are in one fixed quasi-random arrangement. Coordinations are Hoppe's effective ones, with their weighted bond lengths. PET-MAD tried each compensating vacancy or guest anion on each site in turn, separately in each stress-free phase. The layered structure is the wurtzite's own cell, relaxed with each column's mean buckling held at zero, so it needn't be a minimum. Rock salt and zinc blende have a quasi-random arrangement of their own. Two cells' levels are lined up by the mean electrostatic potential at their O atoms. There is no vibrational, surface or interface energy.", "known_errors": ["The checks against measurements give mean differences, for r²SCAN+rVV10 unless another method is named. Our marks were set beforehand. A value's is in brackets, and changes between compositions or stresses have to be within 50% of their size, with 80% going the right way.", "The lattice constant a, against AlScN and GaScN films: 0.8% off on 13 values (mark 1%); the changes are 31% off; 9 of 9 go the right way. This met our marks.", "The ratio c/a, against AlScN, AlBN, GaScN and ZnMgO films: 0.9% off on 20 values (mark 1.5%); the changes are 33% off; 12 of 12 go the right way. This met our marks.", "The HSE06 gap, against AlScN, AlBN, AlYN and ZnMgO films: 12% off on 13 values (mark 10%); the changes are 39% off; 7 of 8 go the right way. This missed our marks.", "The dopant's share past which rock salt is lower than wurtzite, against where it first appears in films: 33% off on 4 values (mark 25%). This missed our marks. It's 49% against 35 to 40% in AlScN, 37% against 58% in ZnMgO, and 19% against 30% in AlCrN.", "Other dopants weren't checked, nor the effects of vacancies or strain.", "VASP's r²SCAN+rVV10 differs by 1% on 7 energies (of 339 meV per formula unit on average).", "In undoped crystals, on 33 energies (of 350 meV per formula unit on average), the differences from the RPA are 3% for r²SCAN+rVV10, 5% for r²SCAN, 9% for PBEsol, 6% for LDA and 4% for HSE06.", "A doped cell's stress-free phases are searched twice, the second time harder. So a lower form may remain.", "Another quasi-random arrangement of the dopants changed 36 energies between phases by 5% on average, and 27 meV per formula unit at most."], "energy_over_the_wurtzite_phase_meV_per_formula_unit": {"layered hexagonal (held flat)": {"r²SCAN+rVV10": 16.0, "r²SCAN": 28.1, "PBEsol": 30.7, "LDA": 22.8, "HSE06": 42.1, "methods_agree_on_the_sign": "yes"}, "rock salt": {"r²SCAN+rVV10": -20.3, "r²SCAN": 28.9, "PBEsol": 38.1, "LDA": 11.9, "HSE06": 79.5, "methods_agree_on_the_sign": "no"}, "zinc blende": {"r²SCAN+rVV10": 33.3, "r²SCAN": 34.0, "PBEsol": 30.5, "LDA": 30.1, "HSE06": 39.1, "methods_agree_on_the_sign": "yes"}}, "lowest_of_these": {"r²SCAN+rVV10": "rock salt", "r²SCAN": "wurtzite", "PBEsol": "wurtzite", "LDA": "wurtzite", "HSE06": "wurtzite"}, "changes": {"from": "ZnO with Mg on 33.3% of the cation sites, stress-free", "the layered hexagonal (held flat) phase's energy over the wurtzite phase's, in meV per formula unit": {"r²SCAN+rVV10": -26.2, "r²SCAN": -25.6, "PBEsol": -24.6, "LDA": -27.1, "HSE06": -25.3, "methods_agree_on_the_sign": "yes"}, "the rock salt phase's energy over the wurtzite phase's, in meV per formula unit": {"r²SCAN+rVV10": -35.8, "r²SCAN": -36.1, "PBEsol": -34.8, "LDA": -38.9, "HSE06": -37.1, "methods_agree_on_the_sign": "yes"}, "the zinc blende phase's energy over the wurtzite phase's, in meV per formula unit": {"r²SCAN+rVV10": 4.9, "r²SCAN": 5.2, "PBEsol": 5.9, "LDA": 6.3, "HSE06": 5.5, "methods_agree_on_the_sign": "yes"}, "the wurtzite phase's gap, in eV": {"r²SCAN+rVV10": -0.26, "r²SCAN": -0.27, "PBEsol": -0.25, "LDA": -0.25, "HSE06": -0.34, "methods_agree_on_the_sign": "yes"}, "the wurtzite phase's last filled and first empty levels, in eV": {"HSE06": [0.46, 0.12]}}, "phases": {"wurtzite": {"search": "PET-MAD relaxed 91 starts, of which 90 kept this phase, and r²SCAN+rVV10 refined 8.", "r²SCAN+rVV10": {"a_A": 3.25, "c_A": 5.138, "c_over_a": 1.581, "mean_u": 0.3897, "least_and_most_buckling_of_a_column_A": [-0.06, 0.65], "volume_per_cation_site_A3": 23.5, "by_element": {"Zn": {"coordination": 4.0, "bond_A": 1.968, "bader_charge_e": 1.28}, "Mg": {"coordination": 4.0, "bond_A": 1.963, "bader_charge_e": 1.74}, "Ti": {"coordination": 3.9, "bond_A": 1.837, "bader_charge_e": 2.23}, "O": {"coordination": 3.9, "bond_A": 1.962, "bader_charge_e": -1.42}}}, "r²SCAN": {"a_A": 3.258, "c_A": 5.16}, "PBEsol": {"a_A": 3.256, "c_A": 5.164}, "LDA": {"a_A": 3.216, "c_A": 5.099}, "gap_eV": {"r²SCAN+rVV10": 1.77, "r²SCAN": 1.8, "PBEsol": 1.23, "LDA": 1.34, "HSE06": 3.0}, "lowest_sites_found": [{"what": "cation vacancy", "bonded_sites": ["O", "O", "O", "O"], "nearest_dopant_A": 3.2}]}, "layered hexagonal (held flat)": {"r²SCAN+rVV10": {"a_A": 3.44, "c_A": 4.33, "c_over_a": 1.258, "mean_u": 0.5, "least_and_most_buckling_of_a_column_A": [0.0, 0.0], "volume_per_cation_site_A3": 22.19, "by_element": {"Zn": {"coordination": 4.6, "bond_A": 2.032, "bader_charge_e": 1.3}, "Mg": {"coordination": 4.8, "bond_A": 2.026, "bader_charge_e": 1.74}, "Ti": {"coordination": 4.6, "bond_A": 1.895, "bader_charge_e": 2.27}, "O": {"coordination": 4.5, "bond_A": 2.026, "bader_charge_e": -1.44}}}, "r²SCAN": {"a_A": 3.449, "c_A": 4.344}, "PBEsol": {"a_A": 3.446, "c_A": 4.356}, "LDA": {"a_A": 3.407, "c_A": 4.294}, "gap_eV": {"r²SCAN+rVV10": 1.9, "r²SCAN": 1.95, "PBEsol": 1.38, "LDA": 1.49, "HSE06": 3.14}, "last_filled_and_first_empty_levels'_shifts_from_the_wurtzite_phase_eV": {"HSE06": [-0.01, 0.12]}}, "rock salt": {"search": "PET-MAD relaxed 91 starts, of which 91 kept this phase, and r²SCAN+rVV10 refined 17.", "r²SCAN+rVV10": {"a_A": 4.235, "volume_per_cation_site_A3": 18.98, "by_element": {"Zn": {"coordination": 5.9, "bond_A": 2.122, "bader_charge_e": 1.33}, "Mg": {"coordination": 5.9, "bond_A": 2.099, "bader_charge_e": 1.75}, "Ti": {"coordination": 5.9, "bond_A": 1.976, "bader_charge_e": 2.32}, "O": {"coordination": 5.8, "bond_A": 2.11, "bader_charge_e": -1.46}}}, "r²SCAN": {"a_A": 4.246}, "PBEsol": {"a_A": 4.247}, "LDA": {"a_A": 4.195}, "gap_eV": {"r²SCAN+rVV10": 2.36, "r²SCAN": 2.36, "PBEsol": 1.64, "LDA": 1.87, "HSE06": 3.55}, "last_filled_and_first_empty_levels'_shifts_from_the_wurtzite_phase_eV": {"HSE06": [0.04, 0.59]}, "lowest_sites_found": [{"what": "cation vacancy", "bonded_sites": ["O", "O", "O", "O", "O", "O"], "nearest_dopant_A": 4.2}]}, "zinc blende": {"search": "PET-MAD relaxed 91 starts, of which 91 kept this phase, and r²SCAN+rVV10 refined 8.", "r²SCAN+rVV10": {"a_A": 4.547, "volume_per_cation_site_A3": 23.5, "by_element": {"Zn": {"coordination": 4.0, "bond_A": 1.969, "bader_charge_e": 1.27}, "Mg": {"coordination": 4.0, "bond_A": 1.956, "bader_charge_e": 1.73}, "Ti": {"coordination": 3.9, "bond_A": 1.827, "bader_charge_e": 2.21}, "O": {"coordination": 3.9, "bond_A": 1.96, "bader_charge_e": -1.42}}}, "r²SCAN": {"a_A": 4.56}, "PBEsol": {"a_A": 4.559}, "LDA": {"a_A": 4.502}, "gap_eV": {"r²SCAN+rVV10": 1.66, "r²SCAN": 1.69, "PBEsol": 1.13, "LDA": 1.25, "HSE06": 2.82}, "last_filled_and_first_empty_levels'_shifts_from_the_wurtzite_phase_eV": {"HSE06": [0.03, -0.15]}, "lowest_sites_found": [{"what": "cation vacancy", "bonded_sites": ["O", "O", "O", "O"], "nearest_dopant_A": 3.2}]}}, "r²SCAN+rVV10_structure_of_the_wurtzite_phase": {"cell_A": [[9.75, 0.0, 0.0], [0.0, 11.258, 0.0], [0.0, 0.0, 10.277]], "fractional_positions": {"Zn": "0.0002 0.0016 0.9983; 0.1701 0.2475 0.0006; 0.9993 0.1642 0.2516; 0.9965 0.9997 0.5000; 0.1665 0.2522 0.5017; 0.0001 0.1687 0.7497; 0.1715 0.4164 0.7526; 0.1664 0.9244 0.2554; 0.9979 0.4956 0.5032; 0.0026 0.6652 0.7553; 0.1654 0.9169 0.7513; 0.3344 0.1673 0.2540; 0.5021 0.4169 0.2549; 0.5006 0.2488 0.5029; 0.3375 0.5019 0.0032; 0.4982 0.7526 0.9992; 0.5015 0.9176 0.2538; 0.5047 0.7492 0.5000; 0.4999 0.9160 0.7504; 0.8315 0.2468 0.9993; 0.6660 0.1640 0.2527; 0.6699 0.9942 0.5004; 0.8319 0.2478 0.5006; 0.6659 0.1676 0.7505; 0.8314 0.4168 0.7510; 0.6629 0.4980 0.0003; 0.8320 0.9183 0.2546; 0.6683 0.5044 0.4996; 0.6642 0.6661 0.7479; 0.8340 0.9199 0.7479", "Mg": "0.1702 0.4140 0.2514; 0.0006 0.4954 0.9943; 0.1688 0.7520 0.9969; 0.1601 0.7512 0.5019; 0.3329 0.0011 0.0003; 0.4989 0.2517 0.0011; 0.3324 0.9992 0.5024; 0.3329 0.1656 0.7508; 0.5002 0.4171 0.7485; 0.3387 0.6685 0.2567; 0.3337 0.5019 0.5007; 0.3332 0.6665 0.7498; 0.6664 0.0016 0.9987; 0.8280 0.4125 0.2510; 0.8330 0.7511 0.9640; 0.6644 0.6681 0.2473", "Ti": "0.9991 0.6660 0.2414", "O": "0.0009 0.9984 0.1910; 0.1662 0.2497 0.1937; 0.0017 0.1691 0.4432; 0.1671 0.4183 0.4414; 0.0015 0.0022 0.6933; 0.1681 0.2510 0.6943; 0.0014 0.1689 0.9424; 0.1694 0.4160 0.9469; 0.9990 0.5049 0.1924; 0.1599 0.7455 0.1942; 0.0147 0.6555 0.4133; 0.1666 0.9158 0.4442; 0.0019 0.4999 0.6947; 0.1650 0.7488 0.6932; 0.0066 0.6623 0.9576; 0.1680 0.9168 0.9445; 0.3328 0.0000 0.1925; 0.4998 0.2504 0.1927; 0.3320 0.1655 0.4458; 0.4978 0.4145 0.4465; 0.3319 0.9999 0.6936; 0.4981 0.2502 0.6960; 0.3355 0.1659 0.9421; 0.4978 0.4156 0.9401; 0.3326 0.5028 0.1973; 0.4976 0.7527 0.1916; 0.3264 0.6689 0.4460; 0.4974 0.9179 0.4447; 0.3345 0.5012 0.6921; 0.4982 0.7499 0.6941; 0.3314 0.6675 0.9422; 0.4990 0.9193 0.9432; 0.6659 0.9989 0.1897; 0.8337 0.2485 0.1927; 0.6651 0.1659 0.4438; 0.8341 0.4153 0.4409; 0.6658 0.0011 0.6942; 0.8331 0.2508 0.6930; 0.6636 0.1679 0.9436; 0.8331 0.4154 0.9447; 0.6679 0.4993 0.1925; 0.8434 0.7438 0.1868; 0.6500 0.6585 0.4314; 0.8350 0.9256 0.4385; 0.6667 0.4993 0.6933; 0.8347 0.7496 0.7537; 0.6600 0.6637 0.9498; 0.8331 0.9238 0.9471"}}, "run_times": ["one phase's search with PET-MAD, and its r²SCAN+rVV10 relaxations in our DFT code, 6 runs (95 atoms): 188 to 577 s each on 8 vCPUs (AMD EPYC, Intel Xeon).", "one route's r²SCAN+rVV10 relaxations and elastic bands in our DFT code, with starts and steps from PET-MAD (95 atoms): 905 s on 8 vCPUs (Intel Xeon).", "r²SCAN+rVV10 single points in our DFT code, with a search for lower electronic states and Bader charges (95 atoms): 715 s on 8 vCPUs (Intel Xeon).", "the phases, bands and saddle relaxed again in r²SCAN, in our DFT code, with steps from PET-MAD (95 atoms): 738 s on 8 vCPUs (Intel Xeon).", "r²SCAN single points in our DFT code, with a search for lower electronic states (95 atoms): 342 s on 8 vCPUs (Intel Xeon).", "the phases, bands and saddle relaxed again in PBEsol, in our DFT code, with steps from PET-MAD (95 atoms): 540 s on 8 vCPUs (AMD EPYC).", "PBEsol single points in our DFT code, with a search for lower electronic states (95 atoms): 110 s on 8 vCPUs (AMD EPYC).", "the phases, bands and saddle relaxed again in LDA, in our DFT code, with steps from PET-MAD (95 atoms): 1,009 s on 8 vCPUs (Intel Xeon).", "LDA single points in our DFT code, with a search for lower electronic states (95 atoms): 415 s on 8 vCPUs (Intel Xeon).", "HSE06 single points in our DFT code, with a search for lower electronic states (95 atoms): 44 s on one H100."]}